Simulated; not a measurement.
{"formula": "CrGa4", "space_group": "Im-3m", "property": "Seebeck coefficient against doping and temperature", "of": {"carriers": "electrons"}, "method": {"name": "Boltzmann equation at a constant relaxation time, on r²SCAN's bands with spin–orbit coupling", "program": "The DFT code and BoltzTraP2 26.3.1", "known_error": "In our tests on six undoped semimetals at 300 K, it had the wrong sign in four, and missed the measured coefficients by 9 to 177 μV/K. In later tests with the DFT code on ScAs and WSi₂, whose bands overlap by over 1 eV, it had the right signs, and missed their small coefficients by up to 7 μV/K. Our only test on a doped crystal whose bands overlap by over 0.1 eV in r²SCAN was Cu₃SbSe₄, which is really a semiconductor, and there it missed measured coefficients by up to 340 μV/K."}, "notes": ["BoltzTraP2 interpolated the bands from 632 k-points that symmetry leaves distinct, and misses further points near the edges by about 1 meV.", "Each mass is that of one parabolic band with as many electrons and the same conductivity or Seebeck coefficient. Those are of the electrons alone, and count the undoped crystal's own among them.", "While one sign of carrier conducts, the coefficient depends on how the relaxation time changes with energy, and not on its length. The second set of values has scattering in proportion to the density of states, which in doped crystals missed measurements by more, nearly always falling short, and sometimes had the wrong sign. Among undoped semimetals it had the measured sign in CoSi, NbP, NbAs, TaAs and ScAs, but on r²SCAN's bands not in Fe₂VAl.", "Doping only moves the Fermi level in the static crystal's bands, which is crude at 10²¹ per cm³. Phonon drag and polarons are left out, and whether the crystal can be so doped or so heated isn't calculated."], "caution": "Some of these results are doubtful; see the notes after them.", "values": {"net_doping_per_cm3": [1e+18, 1e+19, 1e+20, 1e+21], "seebeck_coefficient_microvolt_per_K": {"300 K": [19, 18, 14, -18], "600 K": [26, 25, 16, -36], "900 K": [23, 22, 11, -49]}, "seebeck_coefficient_with_scattering_by_density_of_states_microvolt_per_K": {"300 K": [-31, -31, -37, -3], "600 K": [-54, -54, -53, -7], "900 K": [-59, -59, -56, -14]}, "conductivity_over_relaxation_time_1e18_per_ohm_m_s": {"300 K": [44, 44, 42, 85], "600 K": [47, 47, 45, 84], "900 K": [53, 53, 52, 83]}, "undoped_seebeck_coefficient_microvolt_per_K": {"300 K": 19, "600 K": 26, "900 K": 23}, "undoped_seebeck_coefficient_with_scattering_by_density_of_states_microvolt_per_K": {"300 K": -31, "600 K": -54, "900 K": -59}, "undoped_conductivity_over_relaxation_time_1e18_per_ohm_m_s": {"300 K": 44, "600 K": 47, "900 K": 53}, "undoped_carriers_of_each_sign_per_cm3": {"300 K": 2.3e+20, "600 K": 2.7e+20, "900 K": 3.3e+20}, "fermi_level_above_the_conduction_band_bottom_eV": {"300 K": [0.31, 0.32, 0.34, 0.67], "600 K": [0.33, 0.33, 0.36, 0.66], "900 K": [0.36, 0.36, 0.38, 0.65]}, "conductivity_mass_in_electron_masses": {"300 K": [0.26, 0.26, 0.27, 0.33], "600 K": [0.27, 0.27, 0.27, 0.34], "900 K": [0.28, 0.28, 0.29, 0.35]}, "seebeck_mass_in_electron_masses": {"300 K": [0.38, 0.38, 0.38, 0.61], "600 K": [0.43, 0.43, 0.44, 0.62], "900 K": [0.48, 0.48, 0.49, 0.61]}, "highest_power_factor_over_relaxation_time_1e10_W_per_m_K2_s": {"300 K": 3.6, "600 K": 11, "900 K": 20}, "doping_at_that_power_factor_per_cm3": {"300 K": 6e+20, "600 K": 9e+20, "900 K": 1e+21}, "seebeck_coefficient_at_that_power_factor_microvolt_per_K": {"300 K": -25, "600 K": -39, "900 K": -49}, "overlap_of_these_bands_eV": 0.45}, "structure": {"cell": {"a": 5.6}, "sites": [["Cr", "2a", 0, 0, 0], ["Ga", "8c", 0.25, 0.25, 0.25]], "relaxed_in": "r²SCAN", "starting_structure": "a calculated one from the Materials Project"}, "ground_state": {"method": "r²SCAN", "program": "dft", "energy_above_hull_meV_per_atom": 0, "magnetic_order": "none"}, "notes_on_the_results": {"notes": ["The undoped crystal's own electrons and holes change the coefficient by 10 μV/K or more up to 10²⁰ per cm³ at 300 K, up to 10²⁰ at 600 K and up to 10²⁰ at 900 K, and the second set's often at heavier doping and lower temperature too. Those values, of which some even have their sign reversed, hang on the overlap, and on giving electrons and holes the same relaxation time. HSE06 gives these bands no gap.", "The bands have an overlap of 0.45 eV, against an overlap of 0.48 eV without spin–orbit coupling. A narrow gap or an overlap can change much with the method, and these results with it.", "Within 0.3 eV of their bottom, the conduction bands have minima at Γ (one valley).", "If the real crystal has a gap, even HSE06 may leave it too narrow or closed, since the structure was relaxed without one, which can move the bonds that set it.", "The undoped values hang on the overlap, and the coefficient above all on the assumption that electrons and holes have the same relaxation time. At 300, 600 and 900 K the two sets disagree even in its sign, so the bands alone don't settle it.", "The highest power factor is sought among the dopings of 10¹⁷ to 10²¹ per cm³ that give the coefficient the carriers' own sign, and leave the Fermi level within 0.5 eV of the overlap. At 900 K it is still rising at one of those limits. At 300, 600 and 900 K its coefficient is under 100 μV/K in size, so the carriers' own conduction of heat would leave a poor thermoelectric."]}, "run_times": {"this_property": ["r²SCAN+SOC single point with band energies (5 atoms, 9×9×9 k-mesh, bands at 29 k-points): 16 s on 4 vCPUs (AMD EPYC).", "r²SCAN+SOC single point with band energies, 3 runs (5 atoms, 9×9×9 k-mesh): from 10 s (bands at 121 k-points) to 14 s (bands at 259 k-points) on 16 vCPUs (AMD EPYC), summing to 37 s.", "BoltzTraP2, band interpolation and Boltzmann transport (5 atoms, 8 bands, 632 irreducible k-points): 27 s on 4 vCPUs (AMD EPYC).", "BoltzTraP2, band interpolation and search for valleys (5 atoms, 8 bands, 632 irreducible k-points): 23 s on 4 vCPUs (AMD EPYC).", "Together these used 14 vCPU-minutes."]}}